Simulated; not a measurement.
{"formula": "HgFeF6", "space_group": "P-1", "property": "orbital make-up of the electronic states", "method": {"name": "r²SCAN+U (U = 2.5 eV on Fe), with Löwdin's projections of the states", "program": "our DFT code", "known_error": "In our tests on eleven compounds of Cr to Ni, VASP's U, which acts on other orbitals than our DFT code's, gave the d states 1 to 9 points more of the valence edge, in one made the lowest empty state another band's, and moved the d states' centre up by up to 0.4 eV and the anion's p down by up to 0.6 in the five where those were compared, while another choice of orbitals often changes a share by 10 to 60% of itself."}, "notes": ["Our DFT code projects the states on free atoms' orbitals, made orthogonal by Löwdin's method, and our own script averages over energy, so counts and shares are approximate.", "A shell's centre is the mean energy of the middle 80% of its filled states, over all its element's atoms, and its marks are the means around their 10% and 90% points. Its count includes its share of the bonds, so a formally empty shell has one too.", "What a shell has below the lowest energy that is counted, as in the 2s bands of N, O and F, is left out, so its count can be short.", "Energies are from the valence-band top, and states are counted down to −12 eV, or −17 for Hg 5d. A shell may have gaps between its marks, so its centre is a mean and needn't be a level. Weight in a distant band can pull a mark far out, and the centre too.", "The U lowers the filled states of the shell that it acts on and raises the empty ones, so these figures depend on its size.", "The shares of the highest filled and the lowest empty state are means over any states that are degenerate with them. Those within 0.3 eV can differ, since a flatter band nearby can outweigh that state.", "The rest of the states lies in shells that aren't named, such as most elements' outer s, or in no orbital, as between the atoms. Most metals' empty p shells aren't projected on, so their neighbours' counts and shares take in part of that weight.", "These states are calculated without spin–orbit coupling, which would split Hg 5d.", "The remaining notes are on the crystal's structure and ground state.", "In our tests on five chlorides and bromides, the gap in r²SCAN with a U was up to 1.5 eV too narrow. We have tested no fluoride, whose gap may be several eV too narrow.", "r²SCAN+U can choose the wrong magnetic order, or give one to a crystal that really has none.", "With a U, an order of the d orbitals can distort a crystal far more than it really does."], "caution": "The crystal's structure or ground state is in some doubt; see the notes after the results.", "values": {"filled_shells": {"Hg 5d": {"electrons_per_atom": 9.8, "centre_eV": -3.9, "lower_mark_eV": -5.4, "upper_mark_eV": -1.3}, "Fe 3d": {"electrons_per_atom": 5.4, "centre_eV": -5.82, "lower_mark_eV": -7.1, "upper_mark_eV": -2.1}, "F 2p": {"electrons_per_atom": 5.6, "centre_eV": -2.72, "lower_mark_eV": -5.3, "upper_mark_eV": -1.2}}, "shares_within_0.3_eV_of_the_valence_band_top_percent": {"F 2p": 60, "Hg 5d": 20, "Fe 3d": 13, "the rest": 7}, "shares_within_0.3_eV_of_the_conduction_band_bottom_percent": {"F 2p": 58, "Fe 3d": 36, "Hg 5d": 3, "the rest": 3}, "shares_of_the_highest_filled_state_percent": {"F 2p": 60, "Hg 5d": 17, "Fe 3d": 15, "the rest": 8}, "shares_of_the_lowest_empty_state_percent": {"F 2p": 57, "Fe 3d": 40, "the rest": 3}}, "structure": {"cell": {"a": 5.093, "b": 5.155, "c": 5.489, "alpha": 65.54, "beta": 67.44, "gamma": 61.76}, "sites": [["Hg", "1a", 0, 0, 0], ["Fe", "1h", 0.5, 0.5, 0.5], ["F", "2i", 0.1555, 0.4414, 0.7154], ["F", "2i", 0.2611, 0.8935, 0.2634], ["F", "2i", 0.466, 0.7044, 0.7114]], "relaxed_in": "r²SCAN+U (U = 2.5 eV on Fe)", "starting_structure": "a calculated one, made by putting other elements into a structure from the Materials Project or the Crystallography Open Database and relaxing it with the learned potential PET-OMat"}, "ground_state": {"method": "r²SCAN+U", "program": "our DFT code", "energy_above_hull_meV_per_atom": 28, "magnetic_order": "antiferromagnetic", "kind_of_order_is_decided_in_this_method": false}, "notes_on_the_results": {"notes": ["The remaining notes are on the crystal's structure and ground state.", "The crystal's relaxation began in space group R-3 with 8 atoms in the primitive cell, and didn't keep that symmetry.", "The magnetic order is undecided, since the lowest states are too close to rank with confidence.", "The gap depends on the order: in r²SCAN+U and on the same k-points, another state, with a net moment of 4.0 μB per formula unit, has a gap that is 0.31 eV narrower.", "Against the structure on which the magnetic orders were first compared, the lowest one's relaxation strains the crystal by up to 5.4% and shifts atoms by up to 0.17 Å.", "The electrons with a U may settle in several states, and this is the lowest that a search found in this cell."]}, "run_times": {"this_property": ["Our DFT code, r²SCAN+U single point with density of states (16 atoms, 120 k-points, 880-point k-mesh for the density of states, spin-polarised): 75 s on 16 vCPUs (AMD EPYC)."]}}